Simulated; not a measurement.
{"material": "amorphous SiO₂/largely crystalline HfO₂ with an oxide layer of 75% Te and 25% Sr", "family": "dipole layers between amorphous silica and largely crystalline hafnia", "design": {"dopant": "Sr", "codopant": "Te", "share": 75}, "added_cations_1e14_per_cm2": {"Sr": 1.81, "Te": 5.44}, "method": "Learned potentials made this structure. NEP89 quenched the two films, and PET-MAD relaxed them, and then, with every mass set to 25 u, melted the middle of the stack at 5000 K, held it at 3200 K for 4.5 ps, cooled it to 1400 K in 9 ps and then to 100 K, and relaxed it. r²SCAN at 500 eV (PAW, Γ point, dipole correction) then relaxed it for up to 12 steps, towards 0.12 eV/Å. Atoms tagged 0 stayed where the potentials put them, and those tagged 2 moved as one body. The undoped stacks' and crystalline oxides' values were calculated beforehand in the DFT code, with the same PAW files. A threshold shift is the vacuum step of a blank, which is the same stack with a layer of HfO₂, less this stack's.", "check_against_measurements": "This method missed its check: for six elements, differences between mean shifts were 0.32 V off, where 0.25 was allowed and predicting no change gives 0.44. That supports a large change's direction, and not its size. The other quantities are unchecked. Measured with Sr alone, in other stacks: the most negative of five caps of unknown dose (Kirsch et al., Applied Physics Letters, 2008), whose shifts were 0.25 to 0.6 V in size (Sivasubramani et al., VLSI Symposium 2007). No measured shift was compared for Te.", "limits": "There is no silicon channel, gate metal or fixed charge, and the layer was put at the interface by hand. The potentials have no explicit long-range electrostatics. PET-MAD's energies favour large dipoles more than r²SCAN's do, so it probably exaggerates differences between layers. The slab's free faces can set its gap. The melt's height is fixed by an assumed volume for each oxide, which the added thickness mostly repeats.", "note": "This is one small glass. Its step scatters from glass to glass by 0.6 to 1.2 V, depending on the layer, so only the mean of many is a prediction. A state's shares are as the DFT code divides it among the atoms, and another division would give other shares.", "zero_of_the_shifts": "The blank only adds HfO₂ to HfO₂, which should shift nothing, yet its vacuum step lies 0.26 ± 0.05 V from that of the stack with no layer, for an unknown cause. So the zero of these shifts is unsure by about that much, and those from the blank were mostly more negative than the measured ones.", "threshold_shift_of_all_cells_V": {"mean": -0.873, "standard_error": 0.079, "cells": 127, "mean_from_the_stack_with_no_layer": -0.61}, "r2SCAN": {"vacuum_step_hafnia_less_silica_eV": -2.138, "slab_gap_eV": 2.499, "highest_filled_state_shares": {"Si": 0.04, "O": 0.95, "Hf": 0.0, "Te": 0.0, "Sr": 0.01}, "lowest_empty_state_shares": {"Si": 0.02, "O": 0.43, "Hf": 0.01, "Te": 0.54, "Sr": 0.0}, "threshold_shift_V": 0.598, "largest_force_left_eV_per_angstrom": 0.28, "dopants": {"Sr": {"effective_coordination_number": 5.36, "oxygen_bond_angstrom": 2.508, "share_of_its_oxygens_on_Si": 0.38, "share_of_its_oxygens_on_Hf": 0.54}, "Te": {"effective_coordination_number": 3.0, "oxygen_bond_angstrom": 1.891, "share_of_its_oxygens_on_Si": 0.18, "share_of_its_oxygens_on_Hf": 0.71}}, "Si_O_Si_bridges": 47, "oxygens_on_one_Si": 4, "O_O_bonds": 0}, "structure_from_the_learned_potentials": {"cell_angstrom": [10.5, 10.5, 30.0], "elements": "Si O Si O O O O Si Si Si O Si Si O O O O O Si O O O Si Si O O Si O O Si Si O Si O O O O O Si O O Si O O O O O Si Si O O O O Si Si O O O O O O Si Si O O O O Si O Si O O O Hf Hf O Hf Hf O Hf Hf O O O O O O O O O Hf Hf Hf O O O O O O O Hf Hf Hf Hf O O O O Hf O O O Hf O O Hf O O O O O Hf O O O O O Hf O O O O Hf O Hf Hf Hf Hf O O O O O Hf Te O O O O O Te Te O O O O Sr O O Te Te O Te O Sr O", "tags": "1111100100001101100111010101011000010011100001010010110000011100101110112221112112112111112221111212111212121111121222121121221211121111121112211111111111111111111111", "positions_angstrom": [[6.88, 6.666, 9.921], [2.141, 8.835, 11.878], [1.665, 4.395, 10.521], [3.288, 1.089, 12.072], [7.085, 0.305, 9.612], [4.228, 0.771, 5.984], [3.615, 0.023, 8.339], [10.005, 6.406, 10.085], [8.544, 1.323, 6.1], [1.654, 8.799, 6.604], [7.317, 7.693, 6.081], [6.32, 3.353, 6.136], [7.406, 5.492, 12.74], [7.07, 2.987, 10.164], [10.498, 6.438, 8.525], [6.474, 6.222, 11.645], [7.342, 3.91, 12.616], [3.289, 8.769, 6.435], [4.272, 9.977, 6.954], [6.904, 8.269, 10.156], [0.729, 7.292, 13.409], [2.275, 4.399, 18.831], [1.027, 1.058, 5.816], [5.768, 2.818, 9.196], [3.034, 5.487, 8.001], [4.783, 1.735, 9.916], [7.544, 6.204, 6.724], [10.45, 7.755, 10.821], [8.376, 9.32, 7.964], [4.752, 1.041, 11.382], [7.275, 2.567, 11.736], [3.107, 3.1, 7.11], [0.102, 6.146, 6.946], [7.594, 2.522, 5.552], [7.888, 10.376, 5.684], [8.624, 1.767, 12.021], [9.104, 5.886, 6.417], [1.35, 9.315, 8.146], [1.831, 1.547, 11.428], [9.609, 0.148, 10.078], [0.33, 5.211, 10.895], [2.081, 4.222, 7.646], [1.308, 1.248, 7.421], [0.946, 4.78, 6.638], [2.177, 1.953, 5.037], [1.951, 3.182, 11.52], [8.712, 1.345, 7.744], [6.824, 9.712, 10.804], [7.343, 9.203, 6.684], [6.665, 4.953, 6.144], [5.909, 1.795, 12.253], [1.139, 9.95, 5.557], [5.259, 9.961, 11.322], [4.039, 5.486, 9.292], [8.544, 0.18, 8.868], [5.803, 9.532, 7.076], [6.145, 2.661, 7.615], [0.892, 7.412, 6.296], [7.179, 6.339, 8.303], [3.862, 6.24, 13.863], [1.454, 3.748, 9.052], [9.444, 0.315, 11.766], [2.012, 0.276, 8.532], [4.918, 3.121, 5.299], [2.95, 5.441, 10.553], [10.025, 1.533, 5.455], [1.824, 0.956, 9.937], [0.647, 8.424, 12.14], [4.909, 4.162, 9.27], [3.613, 2.255, 5.81], [5.075, 6.663, 9.641], [7.888, 9.958, 11.96], [2.094, 9.63, 23.114], [9.1, 7.958, 24.244], [0.361, 5.522, 22.636], [0.378, 5.913, 20.659], [9.111, 2.641, 22.125], [9.326, 1.54, 17.674], [9.109, 4.532, 23.141], [4.01, 5.572, 18.656], [7.597, 9.083, 17.85], [7.351, 6.713, 24.372], [10.038, 1.188, 15.797], [7.732, 0.864, 21.753], [5.598, 1.566, 23.818], [1.894, 2.18, 20.072], [5.99, 2.276, 19.976], [2.226, 2.204, 15.961], [1.735, 9.984, 16.248], [1.932, 8.818, 18.403], [3.841, 0.231, 23.651], [7.342, 0.23, 23.663], [5.597, 7.967, 24.238], [2.99, 9.144, 20.614], [3.883, 3.709, 21.532], [9.521, 6.604, 15.447], [0.223, 0.875, 21.729], [3.852, 9.153, 24.954], [7.606, 2.805, 17.814], [9.101, 1.562, 23.834], [9.144, 10.311, 20.534], [2.6, 2.532, 17.92], [1.743, 0.104, 19.956], [3.861, 5.525, 22.634], [3.507, 6.248, 20.56], [2.1, 1.566, 23.816], [8.007, 8.689, 20.06], [2.089, 7.059, 22.437], [7.404, 3.975, 19.545], [3.838, 1.192, 21.848], [5.651, 9.898, 18.423], [8.008, 7.175, 18.049], [2.244, 2.669, 22.073], [5.611, 4.539, 23.131], [4.336, 7.57, 18.362], [0.34, 0.228, 23.661], [5.591, 7.058, 22.432], [3.85, 6.711, 24.375], [3.356, 5.587, 16.681], [0.346, 9.148, 24.963], [0.294, 7.076, 18.57], [3.821, 9.345, 17.472], [7.34, 9.151, 24.963], [9.564, 9.306, 17.213], [2.11, 4.536, 23.133], [0.351, 6.707, 24.381], [7.335, 3.541, 21.673], [7.366, 5.523, 22.634], [0.405, 3.576, 21.659], [9.186, 2.622, 20.04], [7.541, 5.835, 20.655], [5.599, 9.631, 23.102], [5.978, 1.506, 18.117], [4.814, 0.332, 16.157], [0.313, 3.951, 19.541], [9.052, 6.898, 19.791], [5.489, 2.604, 21.975], [2.096, 7.962, 24.243], [4.523, 2.78, 17.675], [5.818, 4.927, 18.832], [10.485, 0.426, 19.033], [9.103, 7.055, 22.436], [9.094, 9.626, 23.117], [1.798, 7.558, 20.323], [8.03, 5.401, 15.91], [9.152, 4.924, 18.903], [7.395, 0.625, 16.514], [0.451, 1.18, 12.108], [9.079, 4.111, 15.094], [3.752, 8.292, 15.747], [10.431, 5.662, 13.927], [1.236, 0.889, 15.058], [0.248, 8.881, 20.628], [3.056, 0.596, 18.448], [8.978, 5.993, 12.781], [8.017, 0.397, 18.88], [5.354, 8.464, 20.543], [6.963, 5.837, 14.317], [6.73, 8.669, 15.953], [0.622, 8.239, 17.035], [6.327, 10.326, 15.144], [8.446, 6.103, 10.259], [4.535, 6.553, 15.532], [0.365, 2.836, 17.872], [4.062, 7.564, 11.843], [10.116, 9.552, 12.671]]}, "structure_after_r2SCAN": {"cell_angstrom": [10.5, 10.5, 30.0], "elements": "Si O Si O O O O Si Si Si O Si Si O O O O O Si O O O Si Si O O Si O O Si Si O Si O O O O O Si O O Si O O O O O Si Si O O O O Si Si O O O O O O Si Si O O O O Si O Si O O O Hf Hf O Hf Hf O Hf Hf O O O O O O O O O Hf Hf Hf O O O O O O O Hf Hf Hf Hf O O O O Hf O O O Hf O O Hf O O O O O Hf O O O O O Hf O O O O Hf O Hf Hf Hf Hf O O O O O Hf Te O O O O O Te Te O O O O Sr O O Te Te O Te O Sr O", "tags": "1111100100001101100111010101011000010011100001010010110000011100101110112221112112112111112221111212111212121111121222121121221211121111121112211111111111111111111111", "positions_angstrom": [[6.849, 6.693, 9.902], [2.038, 9.009, 11.728], [1.649, 4.444, 10.517], [3.279, 1.182, 12.054], [7.069, 0.328, 9.572], [4.228, 0.771, 5.984], [3.615, 0.023, 8.339], [9.975, 6.436, 10.071], [8.544, 1.323, 6.1], [1.654, 8.799, 6.604], [7.317, 7.693, 6.081], [6.32, 3.353, 6.136], [7.303, 5.56, 12.73], [7.088, 3.039, 10.158], [10.498, 6.438, 8.525], [6.388, 6.189, 11.565], [7.33, 3.964, 12.673], [3.289, 8.769, 6.435], [4.272, 9.977, 6.954], [6.856, 8.298, 10.202], [0.722, 7.383, 13.324], [2.012, 5.405, 18.661], [1.027, 1.058, 5.816], [5.788, 2.876, 9.182], [3.034, 5.487, 8.001], [4.767, 1.81, 9.873], [7.544, 6.204, 6.724], [10.372, 7.812, 10.787], [8.376, 9.32, 7.964], [4.726, 1.141, 11.337], [7.274, 2.655, 11.731], [3.107, 3.1, 7.11], [0.102, 6.146, 6.946], [7.594, 2.522, 5.552], [7.888, 10.376, 5.684], [8.609, 1.843, 12.055], [9.104, 5.886, 6.417], [1.35, 9.315, 8.146], [1.805, 1.588, 11.4], [9.587, 0.169, 10.09], [0.324, 5.276, 10.907], [2.081, 4.222, 7.646], [1.308, 1.248, 7.421], [0.946, 4.78, 6.638], [2.177, 1.953, 5.037], [1.9, 3.227, 11.527], [8.712, 1.345, 7.744], [6.794, 9.77, 10.782], [7.343, 9.203, 6.684], [6.665, 4.953, 6.144], [5.871, 1.92, 12.207], [1.139, 9.95, 5.557], [5.232, 10.068, 11.289], [4.04, 5.52, 9.275], [8.544, 0.18, 8.868], [5.803, 9.532, 7.076], [6.145, 2.661, 7.615], [0.892, 7.412, 6.296], [7.179, 6.339, 8.303], [3.866, 6.942, 13.766], [1.445, 3.776, 9.058], [9.392, 0.372, 11.761], [2.012, 0.276, 8.532], [4.918, 3.121, 5.299], [2.956, 5.46, 10.541], [10.025, 1.533, 5.455], [1.824, 0.993, 9.92], [0.583, 8.536, 12.057], [4.966, 4.237, 9.272], [3.613, 2.255, 5.81], [5.045, 6.737, 9.548], [7.817, 10.069, 11.956], [1.832, 10.631, 22.909], [8.838, 8.96, 24.039], [0.099, 6.523, 22.431], [0.103, 6.928, 20.46], [8.858, 3.646, 21.93], [9.071, 2.64, 17.309], [8.847, 5.534, 22.936], [3.755, 6.553, 18.487], [7.341, 10.055, 17.629], [7.088, 7.715, 24.167], [9.938, 1.95, 15.617], [7.473, 1.87, 21.542], [5.336, 2.568, 23.613], [1.64, 3.166, 19.861], [5.734, 3.244, 19.786], [1.979, 3.183, 15.789], [1.641, 10.854, 15.967], [1.647, 9.753, 18.145], [3.579, 1.232, 23.446], [7.08, 1.232, 23.458], [5.335, 8.968, 24.033], [2.713, 10.155, 20.378], [3.62, 4.704, 21.328], [9.336, 6.985, 15.335], [-0.05, 1.887, 21.518], [3.59, 10.154, 24.749], [7.279, 3.839, 17.626], [8.838, 2.564, 23.629], [8.875, 11.408, 20.234], [2.353, 3.522, 17.736], [1.444, 1.097, 19.689], [3.598, 6.527, 22.429], [3.235, 7.25, 20.382], [1.837, 2.568, 23.611], [7.765, 9.76, 19.852], [1.827, 8.061, 22.232], [7.136, 4.957, 19.389], [3.582, 2.194, 21.651], [5.38, 10.88, 18.201], [7.658, 8.163, 17.935], [1.982, 3.664, 21.862], [5.349, 5.54, 22.926], [4.031, 8.55, 18.192], [0.077, 1.23, 23.456], [5.329, 8.06, 22.227], [3.588, 7.713, 24.17], [3.215, 6.513, 16.498], [0.084, 10.15, 24.758], [0.022, 7.994, 18.34], [3.543, 10.285, 17.199], [7.078, 10.153, 24.758], [9.312, 10.142, 16.999], [1.848, 5.538, 22.928], [0.089, 7.709, 24.176], [7.069, 4.539, 21.499], [7.103, 6.524, 22.429], [0.15, 4.587, 21.457], [8.918, 3.615, 19.852], [7.297, 6.831, 20.466], [5.337, 10.633, 22.897], [5.718, 2.479, 17.915], [4.521, 1.285, 15.925], [0.051, 4.967, 19.33], [8.763, 7.925, 19.605], [5.224, 3.594, 21.773], [1.834, 8.963, 24.038], [4.27, 3.763, 17.506], [5.551, 5.914, 18.713], [10.22, 1.478, 18.724], [8.841, 8.057, 22.231], [8.832, 10.627, 22.912], [1.542, 8.564, 20.119], [7.796, 5.903, 15.954], [8.869, 5.908, 18.704], [7.093, 1.678, 16.211], [0.426, 1.212, 12.081], [8.795, 4.405, 15.543], [3.628, 9.142, 15.528], [10.302, 5.922, 13.979], [1.138, 1.793, 14.863], [-0.014, 9.927, 20.349], [2.753, 1.569, 18.196], [8.871, 6.091, 12.801], [7.772, 1.441, 18.551], [5.081, 9.484, 20.335], [6.793, 5.979, 14.266], [6.449, 9.658, 15.787], [0.354, 9.11, 16.813], [6.032, 11.271, 14.93], [8.42, 6.136, 10.268], [4.454, 7.434, 15.4], [0.114, 3.875, 17.655], [3.99, 7.808, 11.577], [10.033, 9.603, 12.66]]}, "run_times": ["melt and quench of 2 cells with the learned potential PET-MAD, 64 runs (166 atoms): 2,461 to 4,590 s each on 4 vCPUs (AMD EPYC, Intel Xeon).", "r²SCAN relaxation, 128 runs (166 atoms): 135 to 1,340 s each on 16 vCPUs (AMD EPYC, Intel Xeon).", "HSE06 single point, 3 runs (166 atoms): 553 to 999 s each on 16 vCPUs (AMD EPYC, Intel Xeon)."]}